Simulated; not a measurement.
{"formula": "BaPt2Ga2", "space_group": "P4/nmm", "property": "relaxed structure and formation energy", "method": {"name": "r²SCAN", "program": "our DFT code", "known_error": "On alloys and other crystals with few anions or none in our tests, it missed measured formation enthalpies by 0.05 eV per atom and volumes by 1.5% on average. Its competing phases and elements may have used any of our builds. Put on one zero, their energies agreed within 0.13 meV per atom in nine of ten, but about one magnetic run in fifty ended in another state."}, "notes": ["A learned potential took the relaxation's first steps, and DFT finished it. No distortion of lower symmetry was looked for, except any that an order of spins or orbitals brings, so the crystal may be unstable against one.", "The values with spin–orbit coupling rest on a further run, with no atom moved. All the others leave it out. In our tests on six compounds, our DFT code and VASP differed by 0.01 eV per atom on average in the coupling's effect on the formation energy.", "The hull is built from a list of measured and predicted phases of these elements, in the same method. Most of those were relaxed by a learned potential and then loosely by DFT, which in a few left the potential's cell as it was.", "In our tests the cohesive energies of 22 transition metals missed by 0.4 eV per atom on average, and a compound carries its elements' errors in proportion.", "The states at the Fermi level are averaged over about 0.1 eV.", "A label such as Pt1 counts that element's sites, in the structure's order.", "The formation energy is relative to bcc Ba, fcc Pt and α-Ga."], "caution": "Some of these results are doubtful; see the notes after them.", "values": {"formation_energy_eV_per_atom": -0.872, "energy_above_hull_meV_per_atom": 48, "cohesive_energy_eV_per_atom": 4.69, "band_gap_eV": 0.0, "states_at_fermi_level_per_eV_per_atom": 0.48, "unenhanced_sommerfeld_coefficient_mJ_per_K2_per_mol_of_atoms": 1.14, "density_g_per_cm3": 10.54, "volume_Å3_per_atom": 21.02, "magnetic_order": "none", "formation_energy_with_spin_orbit_eV_per_atom": -0.842, "band_gap_with_spin_orbit_eV": 0.0, "states_at_fermi_level_with_spin_orbit_per_eV_per_atom": 0.49, "dimensions_of_bonding": 3, "is_polar": false, "nearest_neighbours_Å": {"Pt–Ga": 2.57, "Ba–Pt": 3.41}, "neighbours": {"Ba": "8 Pt (4 at 3.41 and 4 at 3.45 Å) and 8 Ga (4 at 3.45 and 4 at 3.46 Å)", "Pt1": "4 Ga at 2.57 Å, 4 Pt at 3.18 Å and 4 Ba at 3.41 Å", "Pt2": "5 Ga (4 at 2.59 and 1 at 2.67 Å) and 4 Ba at 3.45 Å", "Ga1": "4 Pt at 2.59 Å, 4 Ga at 3.18 Å and 4 Ba at 3.46 Å", "Ga2": "5 Pt (4 at 2.57 and 1 at 2.67 Å) and 4 Ba at 3.45 Å"}, "lowest_mixture_of_other_formulas": [{"formula": "Ba2Pt5Ga4", "space_group": "Fmmm", "share_of_atoms": 0.629, "formation_energy_eV_per_atom": -0.881, "structure_is_from": "Alexandria"}, {"formula": "BaPt2Ga4", "space_group": "Pnma", "share_of_atoms": 0.2, "formation_energy_eV_per_atom": -0.76, "structure_is_by_analogy": true}, {"formula": "BaPtGa", "space_group": "P2_13", "share_of_atoms": 0.171, "formation_energy_eV_per_atom": -0.92, "structure_is_from": "OQMD"}], "energy_above_that_mixture_meV_per_atom": -9}, "structure": {"origin_choice": 2, "cell": {"a": 4.497, "c": 10.39}, "sites": [["Ba", "2c", 0.25, 0.25, 0.2467], ["Pt", "2a", 0.75, 0.25, 0], ["Pt", "2c", 0.25, 0.25, 0.6245], ["Ga", "2b", 0.75, 0.25, 0.5], ["Ga", "2c", 0.25, 0.25, 0.8811]], "relaxed_in": "r²SCAN", "before_relaxation": {"source": "a calculated one from the Alexandria database", "space_group": "P4/nmm", "origin_choice": 2, "cell": {"a": 4.55, "c": 10.433}, "sites": [["Ba", "2c", 0.25, 0.25, 0.2459], ["Pt", "2a", 0.75, 0.25, 0], ["Pt", "2c", 0.25, 0.25, 0.6242], ["Ga", "2b", 0.75, 0.25, 0.5], ["Ga", "2c", 0.25, 0.25, 0.8807]]}}, "notes_on_the_results": {"notes": ["In a separate calculation of its elastic constants at 0 K, a strain lowered the structure's energy, so it came out mechanically unstable. These values are for it undistorted.", "The crystal lies 48 meV per atom above another structure of this formula, one from the Materials Project in space group P2_1/c. That structure has a formation energy of −0.920 eV per atom and 22.9 Å³ per atom, and is listed with 20 atoms in its primitive cell. On its own mesh of k-points, that structure's gap is zero in r²SCAN. The Materials Project or the COD lists a sample in that space group.", "No lower state came from starting with parallel spins."]}, "run_times": {"relaxation_and_ground_state": ["The learned potential PET-MAD, first guess at the structure, which DFT may not use (10 atoms): 17 s on 4 vCPUs (AMD EPYC).", "Our DFT code, r²SCAN single point, 5 runs (10 atoms): from 11 s (75 k-points, spin-polarised) to 27 s (432 k-points) on 4 vCPUs (Intel Xeon), summing to 1.7 min.", "Our DFT code, r²SCAN relaxation (10 atoms, 196 k-points, 4 steps): 4 s on 16 vCPUs (AMD EPYC).", "Our DFT code, r²SCAN single point with band energies (10 atoms, 216 k-points, bands at 121 k-points): 7 s on 16 vCPUs (AMD EPYC).", "Our DFT code, r²SCAN single point with density of states (10 atoms, 147 k-points, 1,176-point k-mesh for the density of states): 6 s on 16 vCPUs (AMD EPYC).", "Our DFT code, r²SCAN+SOC single point with density of states (10 atoms, 147 k-points, 1,176-point k-mesh for the density of states): 24 s on 16 vCPUs (AMD EPYC).", "Together these used 19 vCPU-minutes."]}}